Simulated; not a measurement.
{"material": "amorphous SiO₂/largely crystalline HfO₂ with an oxide layer of 75% B and 25% In", "family": "dipole layers between amorphous silica and largely crystalline hafnia", "design": {"dopant": "B", "codopant": "In", "share": 25}, "added_cations_1e14_per_cm2": {"B": 5.44, "In": 1.81}, "method": "Learned potentials made this structure. NEP89 quenched the two films, and PET-MAD relaxed them, and then, with every mass set to 25 u, melted the middle of the stack at 5000 K, held it at 3200 K for 4.5 ps, cooled it to 1400 K in 9 ps and then to 100 K, and relaxed it. r²SCAN at 500 eV (PAW, Γ point, dipole correction) then relaxed it for up to 12 steps, towards 0.12 eV/Å. Atoms tagged 0 stayed where the potentials put them, and those tagged 2 moved as one body. The undoped stacks' and crystalline oxides' values were calculated beforehand in the DFT code, with the same PAW files. A threshold shift is the vacuum step of a blank, which is the same stack with a layer of HfO₂, less this stack's.", "check_against_measurements": "This method missed its check: for six elements, differences between mean shifts were 0.32 V off, where 0.25 was allowed and predicting no change gives 0.44. That supports a large change's direction, and not its size. The other quantities are unchecked. No measured shift was compared for B. No measured shift was compared for In.", "limits": "There is no silicon channel, gate metal or fixed charge, and the layer was put at the interface by hand. The potentials have no explicit long-range electrostatics. PET-MAD's energies favour large dipoles more than r²SCAN's do, so it probably exaggerates differences between layers. The slab's free faces can set its gap. The melt's height is fixed by an assumed volume for each oxide, which the added thickness mostly repeats.", "note": "This is one small glass. Its step scatters from glass to glass by 0.6 to 1.2 V, depending on the layer, so only the mean of many is a prediction. A state's shares are as the DFT code divides it among the atoms, and another division would give other shares.", "zero_of_the_shifts": "The blank only adds HfO₂ to HfO₂, which should shift nothing, yet its vacuum step lies 0.26 ± 0.05 V from that of the stack with no layer, for an unknown cause. So the zero of these shifts is unsure by about that much, and those from the blank were mostly more negative than the measured ones. This layer's mean shift is negative from the blank and positive from the stack with no layer, so the calculation doesn't show which way it moves a threshold.", "threshold_shift_of_all_cells_V": {"mean": -0.153, "standard_error": 0.076, "cells": 126, "mean_from_the_stack_with_no_layer": 0.111}, "r2SCAN": {"vacuum_step_hafnia_less_silica_eV": -1.531, "slab_gap_eV": 4.303, "highest_filled_state_shares": {"O": 0.95, "Si": 0.01, "Hf": 0.02, "B": 0.02, "In": 0.01}, "lowest_empty_state_shares": {"O": 0.4, "Si": 0.0, "Hf": 0.56, "B": 0.0, "In": 0.03}, "threshold_shift_V": -0.246, "largest_force_left_eV_per_angstrom": 0.115, "dopants": {"B": {"effective_coordination_number": 2.95, "oxygen_bond_angstrom": 1.365, "share_of_its_oxygens_on_Si": 0.38, "share_of_its_oxygens_on_Hf": 0.44}, "In": {"effective_coordination_number": 5.43, "oxygen_bond_angstrom": 2.159, "share_of_its_oxygens_on_Si": 0.23, "share_of_its_oxygens_on_Hf": 0.77}}, "Si_O_Si_bridges": 40, "oxygens_on_one_Si": 16, "O_O_bonds": 0}, "structure_from_the_learned_potentials": {"cell_angstrom": [10.5, 10.5, 29.0], "elements": "O O Si O Si Si Si O O O O Si O O O O O O O Si O Si O Si O Si Si O O Si O Si O O O O O Si O O Si O Si Si O O Si O O O O Si Si O O O Si O Si O O O O O O O O Si O Si Si O O O O O Hf O O Hf Hf Hf O O Hf O O O O O Hf O O Hf Hf Hf Hf O O O O O Hf O Hf O O O Hf O O O O O O O Hf Hf Hf Hf Hf O Hf Hf O O O O O O Hf O O Hf O O O Hf O O Hf O O O O O O O O O B O B O O O B B In B B O In O", "tags": "10101110010010010110101010010010010000111011101000000100111001110110001011212111111121122221121212111121122121122222111111212111111121111221111111111111111111111111", "positions_angstrom": [[3.458, 1.498, 10.114], [4.858, 1.587, 7.653], [4.951, 6.836, 9.573], [4.294, 5.002, 6.732], [1.146, 0.295, 13.17], [2.401, 2.188, 11.178], [8.683, 4.041, 15.607], [9.667, 4.363, 6.136], [8.791, 8.791, 8.279], [0.953, 2.04, 10.416], [9.619, 6.216, 7.799], [8.195, 3.984, 6.757], [4.095, 5.897, 10.592], [8.882, 0.385, 5.185], [7.023, 5.058, 6.401], [9.547, 4.772, 10.271], [2.601, 3.229, 5.92], [2.198, 1.465, 12.636], [6.931, 3.679, 10.637], [2.325, 1.642, 6.021], [2.875, 5.851, 13.002], [7.65, 1.052, 6.031], [7.543, 3.033, 19.145], [9.894, 7.629, 8.536], [6.806, 8.458, 12.821], [5.708, 5.776, 6.988], [1.197, 8.036, 6.26], [1.458, 5.873, 10.797], [0.794, 8.129, 7.857], [0.125, 5.529, 6.706], [5.745, 7.961, 10.437], [8.999, 10.402, 8.285], [2.305, 1.253, 7.624], [3.6, 6.224, 15.637], [0.942, 1.291, 5.278], [7.701, 0.554, 7.583], [5.988, 5.991, 8.576], [3.509, 1.893, 8.531], [6.315, 0.013, 11.208], [8.9, 7.311, 13.786], [2.835, 5.336, 11.437], [0.524, 9.231, 5.407], [5.81, 9.051, 11.674], [7.635, 8.249, 14.206], [5.059, 2.2, 14.814], [8.339, 3.732, 8.354], [3.381, 5.163, 14.38], [3.242, 3.494, 8.54], [4.696, 9.592, 7.097], [5.389, 7.23, 6.327], [7.774, 2.646, 5.978], [4.857, 0.524, 6.396], [4.173, 8.086, 7.004], [7.739, 1.744, 13.378], [3.883, 7.493, 8.498], [3.593, 0.827, 5.412], [8.374, 3.728, 9.971], [9.952, 9.711, 18.624], [10.358, 5.972, 10.963], [1.544, 5.079, 7.366], [6.196, 0.616, 5.497], [10.365, 0.414, 12.169], [2.772, 3.722, 11.456], [9.959, 7.329, 10.146], [0.556, 6.672, 5.639], [9.474, 0.196, 9.776], [4.794, 4.434, 14.036], [10.387, 0.167, 5.765], [2.803, 8.039, 6.144], [2.924, 4.26, 7.135], [10.106, 1.243, 10.808], [10.269, 0.291, 7.375], [5.935, 1.086, 17.563], [8.542, 1.207, 20.947], [6.124, 4.617, 21.992], [0.202, 5.801, 19.045], [1.849, 6.363, 22.968], [5.602, 5.108, 17.423], [3.597, 8.738, 18.83], [3.248, 4.753, 17.25], [6.986, 6.525, 17.02], [5.382, 9.84, 18.369], [6.752, 7.373, 15.278], [8.482, 8.15, 20.976], [9.534, 1.114, 22.746], [5.118, 2.838, 20.486], [6.482, 8.159, 18.082], [6.122, 1.116, 21.999], [8.32, 2.864, 23.093], [3.178, 8.115, 22.93], [7.012, 6.369, 21.373], [5.823, 10.155, 14.641], [8.503, 4.998, 16.988], [1.849, 9.86, 22.972], [3.994, 8.046, 21.033], [7.012, 2.865, 21.374], [1.772, 2.524, 19.183], [8.318, 6.358, 23.089], [1.367, 9.149, 16.96], [2.752, 6.372, 21.144], [0.736, 1.11, 17.474], [10.196, 3.022, 19.067], [9.536, 4.615, 22.733], [3.705, 8.986, 14.497], [1.229, 2.226, 15.869], [3.174, 1.112, 22.919], [0.097, 2.856, 22.03], [3.25, 4.27, 19.203], [7.012, 9.866, 21.377], [8.517, 4.61, 20.987], [5.142, 6.373, 20.441], [8.318, 9.86, 23.099], [0.096, 6.362, 22.033], [0.096, 9.86, 22.041], [6.122, 8.116, 22.0], [0.809, 4.61, 23.806], [4.088, 4.673, 21.04], [4.081, 1.146, 21.097], [6.798, 1.895, 11.743], [9.119, 4.698, 19.027], [6.245, 3.048, 17.59], [10.002, 3.181, 15.538], [9.534, 8.115, 22.742], [8.455, 8.349, 18.917], [3.176, 4.616, 22.918], [2.627, 9.787, 21.082], [7.42, 10.068, 19.359], [3.184, 1.002, 19.138], [8.978, 7.943, 17.028], [8.882, 2.328, 10.798], [9.959, 9.718, 16.412], [5.114, 9.903, 20.46], [0.809, 1.115, 23.815], [9.346, 1.166, 18.975], [1.101, 7.926, 19.472], [2.439, 4.079, 15.145], [3.044, 1.333, 15.702], [1.848, 2.861, 22.966], [0.808, 8.109, 23.813], [7.785, 6.336, 19.207], [1.661, 9.833, 19.019], [8.46, 9.522, 14.865], [1.694, 3.496, 17.413], [2.604, 2.798, 21.103], [1.988, 9.415, 12.964], [4.632, 9.29, 16.527], [8.686, 0.709, 16.95], [0.595, 0.497, 14.701], [0.684, 0.918, 19.964], [7.391, 3.051, 15.929], [9.144, 6.012, 13.551], [5.155, 2.633, 12.518], [3.334, 9.191, 13.173], [8.557, 5.022, 14.332], [2.154, 6.434, 17.87], [4.294, 2.974, 16.893], [1.178, 6.739, 18.847], [4.801, 9.542, 15.181], [2.998, 7.997, 16.658], [4.096, 2.13, 15.798], [5.002, 3.099, 13.756], [10.005, 5.737, 12.533], [7.372, 0.91, 15.194], [4.238, 9.152, 12.177]]}, "structure_after_r2SCAN": {"cell_angstrom": [10.5, 10.5, 29.0], "elements": "O O Si O Si Si Si O O O O Si O O O O O O O Si O Si O Si O Si Si O O Si O Si O O O O O Si O O Si O Si Si O O Si O O O O Si Si O O O Si O Si O O O O O O O O Si O Si Si O O O O O Hf O O Hf Hf Hf O O Hf O O O O O Hf O O Hf Hf Hf Hf O O O O O Hf O Hf O O O Hf O O O O O O O Hf Hf Hf Hf Hf O Hf Hf O O O O O O Hf O O Hf O O O Hf O O Hf O O O O O O O O O B O B O O O B B In B B O In O", "tags": "10101110010010010110101010010010010000111011101000000100111001110110001011212111111121122221121212111121122121122222111111212111111121111221111111111111111111111111", "positions_angstrom": [[3.444, 1.514, 10.113], [4.858, 1.587, 7.653], [4.984, 6.873, 9.542], [4.294, 5.002, 6.732], [1.152, 0.416, 13.074], [2.392, 2.277, 11.124], [8.771, 4.315, 15.408], [9.667, 4.363, 6.136], [8.791, 8.791, 8.279], [0.939, 2.122, 10.37], [9.619, 6.216, 7.799], [8.195, 3.984, 6.757], [4.153, 5.933, 10.56], [8.882, 0.385, 5.185], [7.023, 5.058, 6.401], [9.484, 4.866, 10.326], [2.601, 3.229, 5.92], [2.184, 1.609, 12.604], [6.898, 3.781, 10.603], [2.325, 1.642, 6.021], [2.826, 6.021, 12.834], [7.65, 1.052, 6.031], [7.613, 3.336, 18.911], [9.894, 7.629, 8.536], [6.863, 8.647, 12.627], [5.708, 5.776, 6.988], [1.197, 8.036, 6.26], [1.48, 5.868, 10.583], [0.794, 8.129, 7.857], [0.125, 5.529, 6.706], [5.787, 8.038, 10.328], [8.999, 10.402, 8.285], [2.305, 1.253, 7.624], [3.628, 6.448, 15.414], [0.942, 1.291, 5.278], [7.701, 0.554, 7.583], [5.988, 5.991, 8.576], [3.509, 1.893, 8.531], [6.294, 0.147, 11.014], [8.996, 7.574, 13.576], [2.838, 5.407, 11.312], [0.524, 9.231, 5.407], [5.826, 9.186, 11.501], [7.717, 8.498, 13.993], [5.161, 2.508, 14.785], [8.339, 3.732, 8.354], [3.428, 5.367, 14.178], [3.242, 3.494, 8.54], [4.696, 9.592, 7.097], [5.389, 7.23, 6.327], [7.774, 2.646, 5.978], [4.857, 0.524, 6.396], [4.173, 8.086, 7.004], [7.716, 1.951, 13.269], [3.883, 7.493, 8.498], [3.593, 0.827, 5.412], [8.35, 3.808, 9.962], [10.039, 10.02, 18.395], [10.412, 6.036, 10.91], [1.544, 5.079, 7.366], [6.196, 0.616, 5.497], [10.342, 0.529, 12.13], [2.784, 3.799, 11.4], [9.978, 7.399, 10.142], [0.556, 6.672, 5.639], [9.474, 0.232, 9.765], [4.834, 4.644, 13.796], [10.387, 0.167, 5.765], [2.803, 8.039, 6.144], [2.924, 4.26, 7.135], [10.085, 1.326, 10.753], [10.269, 0.291, 7.375], [6.055, 1.349, 17.194], [8.62, 1.534, 20.703], [6.21, 4.964, 21.734], [0.294, 6.121, 18.84], [1.935, 6.711, 22.71], [5.716, 5.383, 17.192], [3.683, 9.071, 18.589], [3.296, 5.044, 17.058], [7.095, 6.83, 16.804], [5.475, 10.146, 18.103], [6.821, 7.644, 15.067], [8.561, 8.494, 20.728], [9.62, 1.462, 22.488], [5.205, 3.185, 20.21], [6.568, 8.473, 17.858], [6.208, 1.464, 21.741], [8.406, 3.212, 22.835], [3.265, 8.462, 22.672], [7.098, 6.717, 21.115], [5.808, 10.414, 14.341], [8.631, 5.3, 16.771], [1.935, 10.208, 22.714], [4.081, 8.394, 20.78], [7.099, 3.213, 21.116], [1.827, 2.84, 18.98], [8.404, 6.706, 22.831], [1.434, 9.436, 16.742], [2.839, 6.722, 20.896], [0.819, 1.416, 17.283], [10.259, 3.34, 18.831], [9.622, 4.962, 22.475], [3.725, 9.169, 14.307], [1.321, 2.508, 15.666], [3.261, 1.46, 22.661], [0.184, 3.204, 21.772], [3.297, 4.643, 18.998], [7.099, 10.214, 21.119], [8.599, 4.944, 20.737], [5.232, 6.72, 20.187], [8.404, 10.208, 22.841], [0.183, 6.71, 21.775], [0.182, 10.208, 21.784], [6.208, 8.464, 21.742], [0.895, 4.957, 23.548], [4.179, 5.025, 20.799], [4.166, 1.484, 20.843], [6.743, 2.005, 11.657], [9.219, 5.021, 18.788], [6.314, 3.363, 17.37], [10.105, 3.479, 15.305], [9.62, 8.462, 22.484], [8.544, 8.678, 18.676], [3.263, 4.964, 22.66], [2.722, 10.134, 20.839], [7.509, 10.413, 19.098], [3.257, 1.342, 18.903], [9.043, 8.209, 16.806], [8.861, 2.398, 10.729], [10.033, 10.013, 16.175], [5.208, 10.248, 20.194], [0.895, 1.462, 23.557], [9.42, 1.479, 18.727], [1.192, 8.253, 19.262], [2.528, 4.248, 14.933], [3.131, 1.574, 15.608], [1.934, 3.209, 22.708], [0.894, 8.457, 23.556], [7.879, 6.662, 18.97], [1.737, 10.163, 18.774], [8.486, 9.787, 14.668], [1.742, 3.802, 17.202], [2.701, 3.137, 20.864], [1.992, 9.55, 12.792], [4.723, 9.532, 16.288], [8.785, 1.005, 16.722], [0.648, 0.657, 14.605], [0.752, 1.239, 19.747], [7.491, 3.351, 15.749], [9.248, 6.264, 13.414], [5.083, 2.681, 12.447], [3.343, 9.326, 12.978], [8.578, 5.308, 14.156], [2.221, 6.75, 17.647], [4.321, 3.23, 16.847], [1.264, 7.069, 18.631], [4.839, 9.77, 14.935], [3.057, 8.278, 16.418], [4.172, 2.379, 15.746], [5.022, 3.284, 13.635], [10.208, 5.922, 12.51], [7.315, 1.147, 15.097], [4.243, 9.256, 11.987]]}, "run_times": ["melt and quench of 2 cells with the learned potential PET-MAD, 64 runs (164 atoms): 2,029 to 5,369 s each on 4 vCPUs (AMD EPYC, Intel Xeon).", "r²SCAN relaxation, 127 runs (164 atoms): 110 to 740 s each on 16 vCPUs (AMD EPYC, Intel Xeon).", "HSE06 single point, 4 runs (164 atoms): 589 to 679 s each on 16 vCPUs (AMD EPYC)."]}